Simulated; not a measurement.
{"formula": "BaGa2H2", "space_group": "P-3m1", "property": "Seebeck coefficient against doping and temperature", "of": {"carriers": "holes"}, "method": {"name": "Boltzmann equation at a constant relaxation time, on HSE06's bands with spin–orbit coupling, as our own script fitted them to its levels and r²SCAN's", "program": "The DFT code and BoltzTraP2 26.3.1", "known_error": "In our tests on five undoped semimetals at 300 K, it had the wrong sign in two, and missed the measured coefficients by 8 to 79 μV/K, while it gave another, Fe₂VAl, a false gap of about 1 eV. In later tests with the DFT code on ScAs and WSi₂, whose bands overlap by over 1 eV, it had the right signs, and missed their small coefficients by up to 7 μV/K. Our only test on a doped crystal whose bands overlap by over 0.1 eV in r²SCAN was Cu₃SbSe₄, which is really a semiconductor, and there it missed measured coefficients by up to 370 μV/K."}, "notes": ["BoltzTraP2 interpolated the bands from 698 k-points that symmetry leaves distinct, and misses further points near the edges by about 5 meV.", "Each mass is that of one parabolic band with as many holes and the same conductivity or Seebeck coefficient. Those are of the holes alone, and count the undoped crystal's own among them.", "The values without an axis are for grains of all orientations side by side.", "While one sign of carrier conducts, the coefficient depends on how the relaxation time changes with energy, and not on its length. The second set of values has scattering in proportion to the density of states, which in doped crystals missed measurements by more, nearly always falling short, and sometimes had the wrong sign. Among undoped semimetals it had the measured sign in CoSi, NbP, NbAs, TaAs and ScAs, but on r²SCAN's bands not in Fe₂VAl.", "Doping only moves the Fermi level in the static crystal's bands, which is crude at 10²¹ per cm³. Phonon drag and polarons are left out, and whether the crystal can be so doped or so heated isn't calculated."], "caution": "Some of these results are doubtful; see the notes after them.", "structure": {"cell": {"a": 4.513, "c": 4.96}, "sites": [["Ba", "1a", 0, 0, 0], ["Ga", "2d", "1/3", "2/3", 0.468], ["H", "2d", "1/3", "2/3", 0.131]], "relaxed_in": "r²SCAN", "starting_structure": "a measured one, of the deuterated compound, from the Crystallography Open Database"}, "values": {"net_doping_per_cm3": [1e+18, 1e+19, 1e+20, 1e+21], "seebeck_coefficient_microvolt_per_K": {"300 K": [-19, -17, 12, 19], "600 K": [-26, -23, 16, 33], "900 K": [-29, -26, 12, 50]}, "seebeck_coefficient_with_scattering_by_density_of_states_microvolt_per_K": {"300 K": [9, 13, 38, -8], "600 K": [17, 20, 34, -17], "900 K": [13, 14, 24, -18]}, "seebeck_coefficient_by_axis_microvolt_per_K": {"a": {"300 K": [-4, -2, 21, 20], "600 K": [-2, 2, 34, 35], "900 K": [2, 6, 38, 54]}, "c": {"300 K": [-65, -65, -43, 3], "600 K": [-104, -104, -79, 1], "900 K": [-128, -128, -110, 0]}}, "conductivity_over_relaxation_time_1e18_per_ohm_m_s": {"300 K": [17, 17, 17, 70], "600 K": [20, 20, 20, 69], "900 K": [24, 24, 24, 67]}, "conductivity_over_relaxation_time_by_axis_1e18_per_ohm_m_s": {"a": {"300 K": [20, 20, 22, 99], "600 K": [23, 23, 25, 97], "900 K": [27, 27, 29, 94]}, "c": {"300 K": [13, 12, 7.0, 13], "600 K": [14, 14, 9.3, 12], "900 K": [17, 17, 12, 11]}}, "undoped_seebeck_coefficient_microvolt_per_K": {"300 K": -19, "600 K": -27, "900 K": -30}, "undoped_seebeck_coefficient_with_scattering_by_density_of_states_microvolt_per_K": {"300 K": 9, "600 K": 17, "900 K": 12}, "undoped_seebeck_coefficient_by_axis_microvolt_per_K": {"a": {"300 K": -5, "600 K": -2, "900 K": 2}, "c": {"300 K": -65, "600 K": -104, "900 K": -128}}, "undoped_conductivity_over_relaxation_time_1e18_per_ohm_m_s": {"300 K": 17, "600 K": 20, "900 K": 24}, "undoped_conductivity_over_relaxation_time_by_axis_1e18_per_ohm_m_s": {"a": {"300 K": 20, "600 K": 23, "900 K": 27}, "c": {"300 K": 13, "600 K": 14, "900 K": 17}}, "undoped_carriers_of_each_sign_per_cm3": {"300 K": 6.7e+19, "600 K": 8.1e+19, "900 K": 1e+20}, "fermi_level_below_the_valence_band_top_eV": {"300 K": [0.29, 0.3, 0.37, 0.83], "600 K": [0.3, 0.31, 0.37, 0.81], "900 K": [0.31, 0.32, 0.38, 0.79]}, "conductivity_mass_in_electron_masses": {"300 K": [0.22, 0.22, 0.22, 0.4], "600 K": [0.23, 0.23, 0.24, 0.41], "900 K": [0.24, 0.24, 0.25, 0.42]}, "seebeck_mass_in_electron_masses": {"300 K": [0.35, 0.35, 0.34, 0.62], "600 K": [0.34, 0.34, 0.35, 0.55], "900 K": [0.35, 0.35, 0.37, 0.57]}, "highest_power_factor_over_relaxation_time_1e10_W_per_m_K2_s": {"300 K": 2.5, "600 K": 7.9, "900 K": 17}, "doping_at_that_power_factor_per_cm3": {"300 K": 7e+20, "600 K": 5e+20, "900 K": 1e+21}, "seebeck_coefficient_at_that_power_factor_microvolt_per_K": {"300 K": 22, "600 K": 43, "900 K": 50}, "overlap_of_these_bands_eV": 0.38}, "ground_state": {"method": "r²SCAN", "program": "dft", "energy_above_hull_meV_per_atom": 0, "magnetic_order": "none"}, "notes_on_the_results": {"notes": ["The bands are r²SCAN's, corrected by a fit to HSE06's own levels at 84 k-points. Near the edges the fit misses a point that is left out of it by about 10 meV, on average.", "The bands have an overlap of 0.38 eV, against an overlap of 0.42 eV in r²SCAN with spin–orbit coupling. A narrow gap or an overlap can change much with the method, and these results with it.", "Within 0.3 eV of their top, the valence bands have maxima at A (one valley) and at A (one valley, 0.16 eV lower). Valleys with a barrier of under 15 meV between them count as one.", "If the real crystal has a gap, even HSE06 may leave it too narrow or closed, since the structure was relaxed without one, which can move the bonds that set it.", "The undoped crystal's own electrons and holes change the coefficient by 10 μV/K or more up to 10²⁰ per cm³ at 300 K, up to 10²⁰ at 600 K and up to 10²⁰ at 900 K, and the second set's often at heavier doping and lower temperature too. Those values, of which some even have their sign reversed, hang on the overlap, and on giving electrons and holes the same relaxation time.", "The undoped values hang on the overlap, and the coefficient above all on the assumption that electrons and holes have the same relaxation time. At 300, 600 and 900 K the two sets disagree even in its sign, so the bands alone don't settle it.", "The highest power factor is sought among the dopings of 10¹⁷ to 10²¹ per cm³ that give the coefficient the carriers' own sign, and leave the Fermi level within 0.5 eV of the overlap. At 900 K it is still rising at one of those limits. At 300, 600 and 900 K its coefficient is under 100 μV/K in size, so the carriers' own conduction of heat would leave a poor thermoelectric."]}, "run_times": {"this_property": ["r²SCAN+SOC single point with band energies, 8 runs (5 atoms, 9×9×9 k-mesh): from 7 s (bands at 4 k-points) to 14 s (bands at 160 k-points) on 16 vCPUs (AMD EPYC), summing to 77 s.", "Gaussian-process model of a hybrid's correction to the bands, 4 runs: 2 s each on 4 vCPUs (AMD EPYC), summing to 8 s.", "HSE06+SOC single point with band energies, 3 runs (5 atoms, 5×5×5 k-mesh, light settings): from 51 s (bands at 25 k-points) to 56 s (bands at 20 k-points) on 16 vCPUs (AMD EPYC), summing to 2.7 min.", "BoltzTraP2, band interpolation and Boltzmann transport (5 atoms, 4 bands, 698 irreducible k-points): 36 s on 4 vCPUs (AMD EPYC).", "BoltzTraP2, band interpolation and search for valleys (5 atoms, 4 bands, 698 irreducible k-points): 34 s on 4 vCPUs (AMD EPYC).", "Together these used 69 vCPU-minutes."]}}